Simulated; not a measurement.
{"formula": "BaSr2CrF8", "space_group": "P-1", "property": "relaxed structure and formation energy", "method": {"name": "r²SCAN+U (U = 1 eV on Cr)", "program": "dft", "known_error": "On oxides and halides with a U in our tests, it missed measured formation enthalpies by 0.03 eV per atom and volumes by 1% on average. Its competing phases and elements may have used any of our builds. Put on one zero, their energies agreed within 0.13 meV per atom in nine of ten, but about one magnetic run in fifty ended in another state."}, "notes": ["A learned potential took the relaxation's first steps, and DFT finished it. No distortion of lower symmetry was looked for, except any that an order of spins or orbitals brings, so the crystal may be unstable against one.", "The hull is built from a list of measured and predicted phases of these elements, in the same method. Most of those were relaxed by a learned potential and then loosely by DFT, which in a few left the potential's cell as it was.", "The energies of the metals with a U, and of O₂, F₂ and Cl₂, each have a shift that is fitted to measured formation enthalpies.", "In our tests on fluorides of Cr and Co, the method favoured the metal's higher valence by about 0.2 eV per metal atom, which bears on the energy above the hull.", "A label such as F1 counts that element's sites, in the structure's order.", "The formation energy is relative to bcc Ba, fcc Sr (ferromagnetic in r²SCAN, unlike the real metal; the moments lower that metal by about 8 meV per Sr atom), Cr's fitted energy and F₂'s fitted energy.", "Our list of phases has no other structure of this formula, so none was compared.", "In our tests on five chlorides and bromides, the gap in r²SCAN with a U was up to 1.5 eV too narrow. We have tested no fluoride, whose gap may be several eV too narrow.", "r²SCAN+U can choose the wrong magnetic order, or give one to a crystal that really has none."], "caution": "Some of these results are doubtful; see the notes after them.", "values": {"formation_energy_eV_per_atom": -3.803, "energy_above_hull_meV_per_atom": 80, "band_gap_eV": 3.22, "gap_is_direct": false, "least_direct_gap_eV": 3.24, "density_g_per_cm3": 4.34, "volume_Å3_per_atom": 16.47, "magnetic_order": "ferromagnetic", "kind_of_order_is_decided_in_this_method": false, "net_moment_μB_per_formula_unit": 4.0, "dimensions_of_bonding": 3, "is_polar": false, "nearest_neighbours_Å": {"Cr–F": 1.98, "Sr–F": 2.41, "Ba–F": 2.55}, "neighbours": {"Ba": "8 F at 2.55 to 2.71 Å [BaF₈ cube]", "Sr": "8 F at 2.41 to 2.76 Å [distorted SrF₈ cube]", "Cr": "4 F (2 at 1.98 and 2 at 2.02 Å) [CrF₄ square, angles 83 to 97°]", "F1": "2 Sr at 2.41 Å and 1 Ba at 2.61 Å", "F2": "1 Cr at 1.98 Å, 2 Sr at 2.61 and 2.76 Å and 1 Ba at 2.71 Å", "F3": "1 Cr at 2.02 Å and 2 Sr at 2.50 and 2.57 Å", "F4": "2 Sr at 2.47 and 2.58 Å and 2 Ba at 2.55 and 2.68 Å"}, "shortest_distances_of_other_pairs_Å": {"Sr–Cr": 3.76, "Sr–Sr": 3.93, "Ba–Sr": 3.99}, "lowest_mixture_of_other_formulas": [{"formula": "SrF2", "space_group": "Fm-3m", "share_of_atoms": 0.5, "formation_energy_eV_per_atom": -4.254, "structure_is_from": "the Materials Project"}, {"formula": "BaCrF5", "space_group": "P2_12_12_1", "share_of_atoms": 0.389, "formation_energy_eV_per_atom": -3.615, "structure_is_from": "the Materials Project"}, {"formula": "BaF2", "space_group": "Fm-3m", "share_of_atoms": 0.083, "formation_energy_eV_per_atom": -4.197, "structure_is_from": "the Materials Project"}, {"formula": "Cr", "share_of_atoms": 0.028}], "energy_above_that_mixture_meV_per_atom": 80}, "structure": {"cell": {"a": 4.206, "b": 5.791, "c": 8.183, "alpha": 84.85, "beta": 88.72, "gamma": 84.75}, "sites": [["Ba", "1a", 0, 0, 0], ["Sr", "2i", 0.4934, 0.4789, 0.2617], ["Cr", "1b", 0, 0, 0.5], ["F", "2i", 0.0323, 0.3171, 0.7547], ["F", "2i", 0.0517, 0.1885, 0.2885], ["F", "2i", 0.3889, 0.7734, 0.478], ["F", "2i", 0.4842, 0.2676, 0.0128]], "relaxed_in": "r²SCAN+U (U = 1 eV on Cr)", "before_relaxation": {"source": "a calculated one from the Alexandria database", "space_group": "P-1", "cell": {"a": 4.26, "b": 5.871, "c": 8.288, "alpha": 85.4, "beta": 88.98, "gamma": 85.14}, "sites": [["Ba", "1a", 0, 0, 0], ["Sr", "2i", 0.4907, 0.4817, 0.2613], ["Cr", "1b", 0, 0, 0.5], ["F", "2i", 0.033, 0.316, 0.7549], ["F", "2i", 0.0536, 0.1887, 0.2876], ["F", "2i", 0.3928, 0.7706, 0.4809], ["F", "2i", 0.4878, 0.267, 0.0137]]}}, "notes_on_the_results": {"notes": ["Through its 8 F, Ba shares edges with 2 Ba and 8 Sr, and corners with 2 Cr. Through its 8 F, Sr shares edges with 4 Ba, 4 Sr and 1 Cr, and corners with 2 Cr. Through its 4 F, Cr shares edges with 2 Sr, and corners with 2 Ba and 4 Sr.", "The lowest calculated mixture of competing phases rests on the fitted energy of Cr, with which that metal's compounds are usually off by 0.1 eV for each of its atoms, and seldom by over 0.3. Alloys and other metal-rich compounds of Cr are left out in r²SCAN+U, and one of them might lower the mixture.", "The magnetic order is undecided, since the lowest states are too close to rank with confidence.", "Occupations of the d shells' natural orbitals, out of 1 for each spin, with U = 1 eV on Cr: Cr, majority 0.99 × 2, 0.98, 0.94, 0.18 and minority 0.13, 0.06, 0.04 × 2, 0.03.", "The electrons with a U may settle in several states, and this is the lowest that a search found in this cell.", "The band gap is indirect, from the zone-boundary point k = (0, 0.5, 0.5) to a point near k = (0.21, 0.27, 0.03). Both edges of the gap belong to the majority spin. The least direct gap within one spin lies at Γ. Here k is in the reciprocal axes of the conventional cell."]}, "run_times": {"relaxation_and_ground_state": ["The learned potential PET-OMat, first guess at the structure, which DFT may not use (12 atoms): 9 s on 4 vCPUs (AMD EPYC).", "r²SCAN+U single point, 8 runs (12 atoms, spin-polarised): from 11 s (30 k-points, light settings) to 21 s (64 k-points, light settings) on 4 vCPUs (AMD EPYC), summing to 2.0 min.", "r²SCAN+U single point, 12 runs (spin-polarised): from 9 s (24 atoms, 24 k-points, light settings) to 52 s (48 atoms, 60 k-points) on 16 vCPUs, summing to 3.8 min.", "r²SCAN+U search for the lowest filling of the orbitals, 2 runs (12 atoms, spin-polarised, light settings): 11 s (12 k-points) and 12 s (18 k-points) on 4 vCPUs (AMD EPYC).", "r²SCAN+U relaxation (12 atoms, 48 k-points, spin-polarised, 6 steps): 18 s on 16 vCPUs (AMD EPYC).", "r²SCAN+U single point with band energies, 2 runs (12 atoms, 240 k-points, spin-polarised): 26 s (bands at 52 k-points) and 27 s (bands at 175 k-points) on 16 vCPUs (AMD EPYC).", "Together these used 90 vCPU-minutes."]}}